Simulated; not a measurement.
{"formula": "Sr2CdNpO6", "space_group": "P2_1/c", "property": "refractive index and optical absorption", "method": {"name": "r²SCAN by independent particles, moved to HSE06's gap, without excitons, local fields, phonons or spin–orbit coupling", "program": "dft", "known_error": "We have no test on magnets, and in our tests on 54 other crystals with direct gaps over 1.2 eV, it missed the refractive index measured below the gap by 3% on average."}, "notes": ["In a magnet one shift for all transitions is crude, and those within an ion's own shell, which colour many such crystals, are missing. With Np, spin–orbit coupling could lower the edge by anything from almost nothing to about 1.2 eV, and no value from this spectrum is corrected for that. If p, d or f levels of Np form a band edge, spin–orbit coupling mixes them, which can brighten a weak or forbidden transition, though not one that parity forbids. r²SCAN misplaces the f levels of Np, so the transitions from or to them are unreliable.", "Spin–orbit coupling, which is left out, splits a partly filled f shell, and may change the gap and this spectrum markedly.", "The onsets share the error of HSE06's gap. We have no test on such magnets, and in our tests on four magnetic dioxides of actinides HSE06 missed the measured gap by 0.3 eV on average.", "Coordinates of k are in the reciprocal axes of the conventional cell.", "The remaining notes are on the crystal's structure and ground state.", "A partly filled 5f shell has several states in r²SCAN, and a calculation can end in one that is up to 0.1 eV per atom above the lowest, with another gap and another ranking of the magnetic orders.", "The ground state's moments on neptunium are the spins alone, without the orbital moments that spin–orbit coupling brings. The real moments on neptunium, and their order, may be quite different, or they may vanish.", "r²SCAN puts the filled 5f levels of neptunium too high and the empty ones too low, so the real gap may be much wider than r²SCAN's, as it was by 1.5 to 2 eV in our tests of three dioxides.", "With spin–orbit coupling a gap in r²SCAN is usually too narrow, so it needn't be nearer the real one than the gap without.", "r²SCAN can choose the wrong magnetic order, or give one to a crystal that really has none."], "structure": {"cell": {"a": 5.882, "b": 6.033, "c": 10.189, "beta": 124.94}, "sites": [["Sr", "4e", 0.2359, 0.0487, 0.7479], ["Cd", "2a", 0, 0, 0], ["Np", "2d", 0.5, 0, 0.5], ["O", "4e", 0.1708, 0.1899, 0.4542], ["O", "4e", 0.2572, 0.7198, 0.4445], ["O", "4e", 0.3606, 0.0365, 0.2637]], "relaxed_in": "r²SCAN", "starting_structure": "a calculated one from the Alexandria database"}, "values": {"refractive_index_at_long_wavelengths": 2.03, "electronic_permittivity": 4.1, "refractive_index_at_589_nm": 2.08, "refractive_index_at_589_nm_by_polarisation": {"at 14° from c": 2.07, "along b": 2.08, "at 21° from a": 2.09}, "birefringence_at_long_wavelengths": 0.016, "birefringence_at_589_nm": 0.017, "abbe_number": 27, "onset_of_direct_absorption_at_1_per_μm_eV": 4.43, "onset_above_band_gap_eV": 0.63, "onset_of_direct_absorption_at_10_per_μm_eV": 4.7, "direct_absorption_at_589_nm_per_μm": 0, "efficiency_of_an_ideal_solar_cell_0.5_μm_thick_by_direct_absorption_percent": 0.0}, "ground_state": {"method": "r²SCAN", "program": "dft", "energy_above_hull_meV_per_atom": 0, "magnetic_order": "antiferromagnetic"}, "notes_on_the_results": {"notes": ["Every transition is moved up by 1.54 eV, which makes the least direct gap 3.80 eV, as in HSE06. That is also its band gap.", "The transition across r²SCAN's least direct gap, at the zone-boundary point k = (0, 0.5, 0.5), is forbidden or nearly so: its Kane energy 2|p|²/m is under 0.01 eV. No transition at that point up to 3.0 eV higher has a mean Kane energy of 1 eV.", "Direct absorption that is under 1 per μm, but can still matter in a thick piece, begins at the least direct gap of 3.80 eV.", "The polarisations' onsets lie close together: their spread, from where one reaches 1 per μm to where all do, is 0.03 eV.", "Up to 11 eV, the mean ε₂, smoothed by 0.1 eV, has peaks of 4.4 at 5.4 eV, 4.7 at 6.7 eV and 5.0 at 7.3 eV."]}, "run_times": {"this_property": ["HSE06 single point with band energies, 2 runs (20 atoms, 24 k-points, bands at 4 k-points, spin-polarised): 7.8 to 9.8 min each on 16 vCPUs (Intel Xeon).", "PBEsol+U single point, 2 runs (20 atoms, 8 k-points, spin-polarised): 20 to 28 s each on 4 vCPUs (Intel Xeon).", "PBEsol+U search for the lowest filling of the orbitals (20 atoms, 8 k-points, spin-polarised, light settings): 25 s on 4 vCPUs (Intel Xeon).", "r²SCAN single point with independent-particle optics, 2 runs (20 atoms, 140 k-points, spin-polarised): 1.8 min (1 k-point for the optics, 74 empty bands) and 38 min (107 empty bands, k·p interpolation between the k-points) on 16 vCPUs (Intel Xeon).", "Together these used 15 vCPU-hours."]}}